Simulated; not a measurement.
{"formula": "AgCoInF6", "space_group": "P-31c", "property": "electronic permittivity and Born charges", "method": {"name": "HSE06 perturbation theory, with the ions held, on the structure from r²SCAN+U (U = 2.3 eV on Co), in its magnetic order", "program": "dft", "known_error": "In our tests of HSE06 on 15 magnetic insulators, beside four in which it gave no value or didn't finish, the electronic permittivity was typically 6% from the measured one, and no crystal's mean error was much over 10%, except in two compounds of Eu, whose values were 20 and 51% too high."}, "notes": ["The indices and the reflectance, at normal incidence, hold well below the gap and above the vibrations, and the polarisability is by Clausius and Mossotti's relation. A single permittivity is a mean over directions, and the single index and the reflectance follow from the mean electronic permittivity. The principal indices are listed lowest first, and the birefringence is their spread.", "Tensors have x along a and y in the plane of a and b, and a Born tensor is that of the atom at its site's listed position, with a row for each direction of the field.", "The structure's stability wasn't tested in HSE06.", "The remaining notes are on the crystal's structure and ground state.", "In our tests on five chlorides and bromides, the gap in r²SCAN with a U was up to 1.5 eV too narrow. We have tested no fluoride, whose gap may be several eV too narrow.", "r²SCAN+U can choose the wrong magnetic order, or give one to a crystal that really has none."], "caution": "The crystal's structure or ground state is in some doubt; see the notes after the results.", "values": {"electronic_permittivity": 2.3, "refractive_index": 1.52, "principal_refractive_indices": [1.482, 1.534, 1.534], "birefringence": 0.051, "reflectance_below_the_gap": 0.042, "electronic_polarisability_Å3_per_formula_unit": 9.54, "electronic_permittivity_tensor": [[2.35, 0, 0], [0, 2.35, 0], [0, 0, 2.2]], "born_charges_e": [{"site": "Ag", "mean": 1.38, "tensor": [[1.35, -0.02, 0], [0.02, 1.35, 0], [0, 0, 1.44]]}, {"site": "Co", "mean": 2.13, "tensor": [[2.3, 0, 0], [0, 2.3, 0], [0, 0, 1.8]]}, {"site": "In", "mean": 3.12, "tensor": [[3.35, 0, 0], [0, 3.35, 0], [0, 0, 2.67]]}, {"site": "F", "mean": -1.11, "tensor": [[-1.26, -0.15, 0.17], [-0.12, -1.07, -0.28], [0.2, -0.28, -0.98]]}]}, "structure": {"cell": {"a": 5.545, "c": 9.928}, "sites": [["Ag", "2b", 0, 0, 0], ["Co", "2c", "1/3", "2/3", 0.25], ["In", "2d", "2/3", "1/3", 0.25], ["F", "12i", 0.0051, 0.3668, 0.1417]], "relaxed_in": "r²SCAN+U (U = 2.3 eV on Co)", "starting_structure": "a calculated one from the Alexandria database"}, "ground_state": {"method": "r²SCAN+U", "program": "dft", "energy_above_hull_meV_per_atom": 43, "magnetic_order": "ferromagnetic", "kind_of_order_is_decided_in_this_method": false}, "notes_on_the_results": {"notes": ["The remaining notes are on the crystal's structure and ground state.", "The magnetic order is undecided, since the lowest states are too close to rank with confidence."]}, "run_times": {"this_property": ["HSE06 single point (18 atoms, 32 k-points, spin-polarised): 1.7 min on 16 vCPUs (Intel Xeon).", "HSE06 DFPT permittivity and Born charges with their ground state (18 atoms, 32 k-points, further k-points of its own for the field's response, spin-polarised): 13 min on 32 vCPUs (Intel Xeon).", "Together these used 7.2 vCPU-hours."]}}